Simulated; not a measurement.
{"property": "capture of carriers at a defect's level", "host": "quartz-type GeO₂", "formula": "GeO2", "space_group": "P3_121", "defect": "Y on a site of Ge", "symbol": "Y_Ge", "level": "(+1/0)", "series": ["Capture at the levels of Y_Ge in quartz-type GeO₂", "Capture at the (+1/0) level of Y_Ge in quartz-type GeO₂, alone and with a neighbouring defect", "Capture at the (+1/0) level of defects on a site of Ge in quartz-type GeO₂", "Capture at the (+1/0) level of Y on a cation's site, in several hosts"], "method": "Every value is calculated by DFT, and not measured, in our plane-wave PAW DFT code. Each is under its method's name: the screened hybrid HSE06; DD-r²SCAN, which is r²SCAN with a share of 1/ε∞ = 0.339 of unscreened exact exchange; the middle-range hybrid HISS; or plain r²SCAN, whose gap is too narrow. The cell has 126 sites, on r²SCAN's lattice, with one mean-value k-point and smooth cutoffs centred on 510 eV (HSE06 and HISS) and 540 eV (DD-r²SCAN and r²SCAN). Each charge's start came from a search of many sites, shapes and spins in r²SCAN and HSE06, on an earlier build. HSE06 relaxed those starts. To find two states that a downhill path joins, one charge's structure is then given the other charge and relaxed. Each method relaxed both states at those spins, and followed each along the line through the minima, with closed shells kept unpolarised. Lower electronic states were searched for at both minima's structures, and not at the other points. The points take a looser SCF tolerance than the default, which moved a test's energy by under 0.2 meV. Where the carrier leaves its orbital on the defect, the difference of the two curves is extended as a straight line. Levels have Kumagai and Oba's correction (Phys. Rev. B 89, 195205), and count from that method's own band edges. The ions beyond the cell are added, as a second vibration that a point charge displaces, to the relaxation energies, Huang–Rhys factors, light, barriers and cross-sections. Cross-sections follow Alkauskas, Yan and Van de Walle (Phys. Rev. B 90, 075202), on each method's anharmonic curves. All take HSE06's electron–phonon coupling with the bands within 26 meV of the edge, uncorrected for the cell's charge, and a point charge's Sommerfeld factor at HSE06's harmonic mean mass. That analysis is by our own code. There is no spin–orbit coupling, dispersion term, vibrational entropy or narrowing of the gap by vibrations.", "lab_check": {"result": "This kind missed most of the marks that were set before it was compared with measurements. Only its levels passed. The figures are HSE06's, mostly for Si, Ge and GaN, and no gate oxide or silicon nitride was checked.", "levels": "Passed in HSE06 and DD-r²SCAN, and missed in the other two. 55 of 57 were found, and missed by 0.13 eV on average (10% of the gap), and by up to 0.67. DD-r²SCAN's missed by 0.13, HISS's by 0.18 and r²SCAN's by 0.28. Differences within a host missed by 0.14 eV, which is 90% of their mean size, though those over 0.2 eV had the right sign in 93% of pairs. The only three in oxides (Ga₂O₃ and ZnO) were all about 0.4 eV too shallow (34 to 71% of their depth). HSE06's gaps of GaN and AlN are 8% too narrow, and the other hybrids' 5 to 16% too wide. Oxides' gaps may be further off.", "relaxation_energies": "Missed. 20 were too large by 0.17 eV on average (53% of the measured mean), as an offset and not a factor, and the other hybrids' were larger still. In GaN about 0.07 eV of that comes from how the measured ones are defined. Changes within a host were good to 28%, and those over 0.1 eV had the right sign in 96% of pairs. Ten phonon energies were 37% too low, largely as they leave out the ions beyond the cell.", "light": "Missed. All 16 energies were too low, by 0.45 eV on average (17%; DD-r²SCAN's missed by 12% and HISS's by 11%) and by up to 1.3 in ZnO, though changes over 0.2 eV within a host all had the right sign. Ten widths in GaN were within 11% on average, but their order was unreliable.", "cross_sections": "Missed badly. 30 of 44 got a value. The 16 that release under three times their relaxation energy were off by a median factor of 10, and by up to 10⁵. The other 14 were off by a median factor of about 6,000, and by up to 10¹⁰ or more, nearly all too low, as were all 7 at attractive centres.", "barriers": "Missed. The cross-sections' own had a value for only 11, which missed by 0.02 eV on average, or as much as their size. Of the 16 classical barriers on the curves, 8 were under 0.1 eV, and the rest were 0.12 to 2.3 eV. So a high barrier or a small cross-section here doesn't show that the real capture is slow."}, "known_error": "A random sample, of 69 levels of 25 defects, was repeated in HSE06 in a cell about twice as large, at one k-point. In gaps over 2 eV the levels moved by 0.3% of the gap on average, the relaxation energies by 1.5% of their mean and the barriers by 5% of theirs. In narrower gaps those were 1.3%, 7% and 27%, the last mostly in a few cases. Cross-sections typically moved under twofold, but at worst by over 10⁵ (in Ge). By the later, fuller set of those repeats, about one in nine distances between the minima, and one in seven Huang–Rhys factors, moved by 10% or more. Searching 26 crossings in all coordinates changed their barriers by about 20% of their mean, and lowered 5 by over 0.1 eV. In a small cell, VASP's HSE06 repeated 172 sums of the two relaxation energies to 0.3% of their mean in the wider gaps, and to 0.5% in the narrower. In one more it ended in another electronic state, and was 55% higher. A barrier that rests on an extended curve is rough. Searching 61 defects again, with three times the random moves, found a lower state at 7 of their 183 stable charges (4%).", "definitions": "Q is the mass-weighted distance along the straight line from the higher charge's minimum (x = 0) to the lower's (x = 1). A charge's relaxation energy is its energy at the other's structure above its own minimum. Its phonon energy is from the cell's curvature along Q about that minimum, and its Huang–Rhys factor counts the phonons in its relaxation. A barrier on the curves is the least classical energy at which the two states meet, with the carrier at its band's edge. Tunnelling or a crossing off the line can make a real activation energy far lower, and a repulsive centre's field adds to it. Marcus's is (released − λ)²/4λ, for the mean relaxation energy λ, where the two are within twofold. A capture is inverted if it releases more than the final charge's relaxation energy. Light's energies are vertical ones, between the level and that band's edge. They're given where they lie in the gap and both charges keep the carrier on the defect, and don't show that it glows. A width is at half height, for a Gaussian. It takes one vibration along the line for all those in the cell, and so is narrower than they would give wherever soft and stiff ones both take part. A cross-section is for direct capture by many phonons alone, into one final structure, and is the coefficient over √(3kT/m), with the density-of-states mass. It leaves out capture through excited or hydrogen-like states, other vibrations, Auger capture and light, so a real one can be far larger. The carrier is taken to be in its band, though many oxides trap holes by themselves. A host's atom between the sites, with an empty site beside it, has sometimes just swung aside by about 1 Å, with its bonds whole. A small v is a vacancy.", "notes_with_values_in_HSE06_unless_they_name_another_method": ["Some of these results are doubtful; see the notes after them."], "band_gap_eV": {"HSE06": 5.58, "DD-r²SCAN": 7.82, "HISS": 6.91, "r²SCAN": 4.22}, "level_above_valence_band_eV": {"HSE06": 1.14, "DD-r²SCAN": 2.51, "HISS": 1.87, "r²SCAN": 0.35}, "distance_between_the_minima_u½Å": {"HSE06": 11.2, "DD-r²SCAN": 11.09, "HISS": 11.34, "r²SCAN": 7.88}, "longest_move_of_an_atom_Å": {"HSE06": 0.84, "DD-r²SCAN": 0.81, "HISS": 0.83, "r²SCAN": 0.52}, "part_of_each_relaxation_energy_from_ions_beyond_the_cell_eV": 0.29, "states": [{"charge": 1, "net_spin_μB": 2, "structure_in_HSE06": "One Y lies between the sites, with 7 O at 2.01 to 2.87 Å. A 4-fold site of Ge is empty, 1.73 Å from the Y.", "relaxation_is_a_rough_one_from_an_extended_curve_in": "r²SCAN", "relaxation_energy_eV": {"HSE06": 1.03, "DD-r²SCAN": 1.57, "HISS": 1.55, "r²SCAN": 1.32}, "phonon_energy_meV": {"HSE06": 16, "DD-r²SCAN": 16, "HISS": 16, "r²SCAN": 17}, "Huang_Rhys_factor": {"HSE06": 49.0, "DD-r²SCAN": 82.0, "HISS": 81.0, "r²SCAN": 65.0}}, {"charge": 0, "net_spin_μB": 1, "structure_in_HSE06": "One Y lies 0.92 Å from a 4-fold site of Ge, with 6 O at 2.04 to 3.07 Å.", "relaxation_energy_eV": {"HSE06": 1.81, "DD-r²SCAN": 1.99, "HISS": 2.0, "r²SCAN": 1.26}, "phonon_energy_meV": {"HSE06": 18, "DD-r²SCAN": 18, "HISS": 18, "r²SCAN": 13}, "Huang_Rhys_factor": {"HSE06": 89.0, "DD-r²SCAN": 99.0, "HISS": 99.0, "r²SCAN": 75.0}}], "electron_capture": {"reaction": "Y_Ge(+1) + e⁻ → Y_Ge(0)", "centre": "attractive", "energy_released_eV": {"HSE06": 4.44, "DD-r²SCAN": 5.32, "HISS": 5.05, "r²SCAN": 3.87}, "barrier_on_the_curves_eV": {"HSE06": "over 2.5", "DD-r²SCAN": "over 2.5", "HISS": "over 2.5", "r²SCAN": "not found, as too few points count"}, "Marcus's_barrier_eV": {"HSE06": 1.6, "DD-r²SCAN": 1.76, "HISS": 1.51, "r²SCAN": 1.29}, "emitted_light_eV": {"HSE06": 2.63, "DD-r²SCAN": 3.33, "HISS": 3.05, "r²SCAN": 2.61}, "its_width_at_0_K_eV": {"HSE06": 0.43, "DD-r²SCAN": 0.45, "HISS": 0.45}, "absorbed_light_that_frees_the_carrier_eV": {"HSE06": 5.47, "DD-r²SCAN": 6.88, "HISS": 6.59}, "doubts_on_the_cross_section": "An attractive centre often captures much faster through its hydrogen-like states.", "direct_multiphonon_cross_section_at_300_K_cm²": {"HSE06": "under 1e-24", "DD-r²SCAN": "under 1e-24", "HISS": "under 1e-24"}, "in_HSE06": {"coupling_eV_per_u½Å": 0.0059, "coupling_taken_at": "Y_Ge(+1)", "Sommerfeld_factor_at_300_K": 18.0}}, "hole_capture": {"reaction": "Y_Ge(0) + h⁺ → Y_Ge(+1)", "centre": "neutral", "energy_released_eV": {"HSE06": 1.14, "DD-r²SCAN": 2.51, "HISS": 1.87, "r²SCAN": 0.35}, "barrier_rests_on_an_extended_curve_in": "HSE06, DD-r²SCAN, HISS and r²SCAN", "barrier_on_the_curves_eV": {"HSE06": 0.05, "HISS": 0.04}, "Marcus's_barrier_eV": {"HSE06": 0.01, "DD-r²SCAN": 0.07, "HISS": 0.0, "r²SCAN": 0.17}, "emitted_light_eV": {"HSE06": 0.11, "DD-r²SCAN": 0.94, "HISS": 0.32}, "its_width_at_0_K_eV": {"DD-r²SCAN": 0.43}, "absorbed_light_that_frees_the_carrier_eV": {"HSE06": 2.95, "DD-r²SCAN": 4.5, "HISS": 3.86, "r²SCAN": 1.61}, "doubts_on_the_cross_section": "A value over 4.2e-15 cm² passes what s-wave scattering allows at 300 K, so it only shows that the capture is very fast.", "direct_multiphonon_cross_section_at_300_K_cm²": {"HSE06": 3e-15, "DD-r²SCAN": 1e-17, "HISS": 5e-15}, "its_range_among_the_hybrids_in_decades": 2.7, "in_HSE06": {"coupling_eV_per_u½Å": 0.0038, "coupling_taken_at": "Y_Ge(+1)", "Sommerfeld_factor_at_300_K": 1.0, "coefficient_at_300_K_cm³_per_s": 1.1e-08, "cross_section_cm²": {"150 K": 2.7e-15, "450 K": 3.1e-15}, "its_activation_energy_near_300_K_eV": 0.0}}, "agreement_between_methods": {"the_level_lies": {"in the gap's lower half": "HSE06, DD-r²SCAN, HISS and r²SCAN"}, "the_lower_barrier_on_the_curves_is": {"the hole's": "HSE06, DD-r²SCAN and HISS"}, "the_electron's_capture_is": {"inverted": "HSE06, DD-r²SCAN, HISS and r²SCAN"}, "the_hole's_capture_is": {"inverted": "HSE06, DD-r²SCAN and HISS", "not inverted": "r²SCAN"}, "range_of_λ_among_the_hybrids_as_percent_of_its_mean": 21}, "atoms_in_HSE06": {"orbital_that_takes_the_carrier": "By Löwdin's projections at x = 0.43 and one k-point, which can make like atoms differ, it has 65% on O2 (mostly p) and 19% on O1 (mostly p), and 1% on the half of the atoms that is furthest from the defect.", "bonds_and_near_distances_that_change_most_Å_from_+1_to_0": ["O8–Y1 2.870 → 3.847", "O7–Y1 2.778 → 3.683", "O1–Y1 3.275 → 2.479", "O6–Y1 2.418 → 3.066", "O2–Y1 2.435 → 2.086", "O5–Y1 2.393 → 2.514"], "columns": "atom | place at x = 0, in Å from the defect's middle | move to x = 1, in Å | moments at x = 0 and 1, in μB | Bader charges likewise", "nearest_atoms": ["Y1 | -0.77 0.05 0.39 | 0.79 0.11 -0.24 | 0.01 0.00 | 2.29 2.28", "O1 | 1.77 -0.51 -1.61 | -0.12 0.05 -0.02 | 0.91 0.87 | -0.65 -0.70", "O2 | 1.51 0.44 1.14 | 0.34 -0.06 -0.02 | 0.87 0.04 | -0.71 -1.30", "O3 | -0.40 1.50 -0.94 | -0.28 0.02 -0.26 | 0.02 0.01 | -1.32 -1.35", "O4 | -0.09 -1.86 -0.01 | -0.44 0.03 0.20 | 0.03 0.00 | -1.29 -1.34", "O5 | -1.08 1.76 2.03 | 0.19 -0.03 -0.14 | 0.00 0.00 | -1.34 -1.34", "O6 | -3.08 0.53 0.93 | 0.12 -0.10 -0.11 | 0.00 0.00 | -1.34 -1.32", "O7 | -1.01 -1.70 2.54 | 0.06 -0.29 0.44 | 0.00 0.00 | -1.33 -1.31", "O8 | -2.90 -0.57 -1.44 | -0.33 -0.01 -0.33 | 0.00 0.00 | -1.32 -1.30"]}, "curves_in_HSE06": {"columns": "x | Q in u½Å | the cell's energy in eV above its own minimum, of Y_Ge(+1) | of Y_Ge(0). Brackets mark a point that the curve leaves out, as one charge's electrons are changing their state there or before it, and a dash one that wasn't obtained.", "points": ["-0.66 | -7.40 | 2.628 | 5.876", "-0.50 | -5.64 | 1.422 | 4.299", "-0.35 | -3.88 | 0.624 | 3.094", "-0.21 | -2.35 | 0.210 | 2.308", "0.00 | 0.00 | 0.000 | 1.518", "0.14 | 1.60 | 0.071 | 1.190", "0.29 | 3.20 | 0.234 | 0.956", "0.43 | 4.80 | 0.420 | 0.747", "0.57 | 6.40 | (0.542) | 0.524", "0.71 | 8.00 | (0.630) | 0.286", "0.86 | 9.60 | (0.693) | 0.086", "1.00 | 11.20 | (0.738) | 0.000", "1.19 | 13.34 | (0.903) | 0.202", "1.32 | 14.82 | – | 0.618", "1.48 | 16.53 | – | 1.395", "1.65 | 18.44 | – | 2.508"]}, "host_crystal": {"primitive_cell_Å": ["4.9873 0.0000 0.0000", "-2.4936 4.3191 0.0000", "0.0000 0.0000 5.6746"], "supercell_matrix": [[0, 1, -2], [2, -1, 0], [-3, -2, 0]], "nearest_image_Å": 12.4, "means_over_directions_in_r²SCAN": {"optical_permittivity": 2.95, "static_permittivity": 5.92, "mean_longitudinal_optical_phonon_meV": 88}, "masses_of_one_band_and_valley_in_HSE06": {"electron": {"density_of_states": 0.41, "harmonic_mean": 0.41}, "hole": {"density_of_states": 10.0, "harmonic_mean": 4.3}}}, "notes_on_the_results": {"notes_with_values_in_HSE06_unless_they_name_another_method": ["In Y_Ge(+1), Y has left its site.", "The search for starts, in HSE06 or r²SCAN, met a state well under its own lowest Y_Ge(+1), at this charge or another, in which the host had rearranged further or another defect had formed. That state wasn't taken as a start.", "In the search for starts Y_Ge(+1) had another spin within 0.1 eV, so its spin is undecided.", "The search for starts, in HSE06 or r²SCAN, met a state well under its own lowest Y_Ge(0), at this charge or another, in which the host had rearranged further or another defect had formed. That state wasn't taken as a start.", "In HSE06 and r²SCAN the carrier changes its orbital on the defect between the minima. The curves keep to one orbital, so barriers beyond that change are less sure.", "In HSE06, DD-r²SCAN and HISS a second electron changes its orbital between the two states, so a real capture probably passes through an excited state.", "In HSE06, DD-r²SCAN and HISS an atom moves by over 0.6 Å, so one straight vibration describes the change only roughly.", "In r²SCAN an atom ended over 0.25 Å from its start, so the values are for another structure than HSE06's."]}, "run_times": ["HSE06 relaxation and search for lower electronic states in our DFT code, 3 runs (126 atoms): 28 to 68 s each on one H100.", "HSE06 in our DFT code: both charges' relaxations, the points of both curves, and the searches for lower electronic states (126 atoms): 346 s on one H100.", "HSE06 relaxation of the perfect supercell, and band edges in the primitive cell, in our DFT code (126 atoms): 12 s on one H100.", "HSE06 electron–phonon couplings with the band edges in our DFT code (126 atoms): 172 s on one H100.", "DD-r²SCAN in our DFT code: both charges' relaxations, the points of both curves, and the searches for lower electronic states (126 atoms): 567 s on one H100.", "DD-r²SCAN relaxation of the perfect supercell, and band edges in the primitive cell, in our DFT code (126 atoms): 15 s on one H100.", "HISS in our DFT code: both charges' relaxations, the points of both curves, and the searches for lower electronic states (126 atoms): 500 s on one H100.", "HISS relaxation of the perfect supercell, and band edges in the primitive cell, in our DFT code (126 atoms): 29 s on one H100.", "r²SCAN in our DFT code: both charges' relaxations, the points of both curves, and the searches for lower electronic states (126 atoms): 1,056 s on 32 vCPUs (AMD EPYC 9755).", "r²SCAN relaxation of the perfect supercell, and band edges in the primitive cell, in our DFT code (126 atoms): 13 s on 32 vCPUs (AMD EPYC)."]}